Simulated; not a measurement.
{"material": "amorphous Ni₆₄B₃₆", "nominal_atomic_percent": {"B": 36.0, "Ni": 64.0}, "how_its_cells_were_made": "The learned potential PET-MAD-S 1.6 cooled 6 melts of about 100 atoms (starting temperature 2300 to 2600 K) at 63 to 72 K/ps, with its pressure corrected to DFT's, to 45% of their starting temperature, and then to 300 K in a few ps. VASP, in r²SCAN at one k-point, without spin, then relaxed each glass's atoms and volume at 0 K. So fast a quench leaves more disorder than a real glass has, and the composition may really crystallise or unmix.", "cell": "Number 5 of 6. One cell's values scatter about the glass's.", "atoms_in_the_cell": {"B": 36, "Ni": 64}, "structure": {"method": "A learned potential's quench, relaxed in r²SCAN by VASP.", "cubic_cell_side_angstrom": 9.572, "positions_angstrom": {"B": [[8.73, 7.79, 4.47], [2.66, 2.7, 5.75], [6.35, 8.04, 6.28], [4.06, 7.65, 8.24], [5.89, 1.1, 6.38], [0.92, 3.84, 4.17], [5.86, 2.08, 1.74], [1.77, 0.18, 6.0], [7.99, 4.85, 2.92], [8.55, 1.65, 2.58], [9.53, 7.52, 7.5], [6.51, 2.52, 0.03], [2.83, 6.43, 5.53], [3.9, 9.06, 1.55], [3.81, 9.24, 3.38], [2.81, 6.18, 1.66], [0.59, 7.36, 3.46], [0.0, 8.16, 1.73], [2.38, 2.68, 9.42], [0.23, 4.79, 0.07], [6.69, 9.24, 9.25], [2.16, 0.86, 2.55], [7.07, 5.18, 7.03], [9.18, 2.17, 7.49], [3.56, 9.34, 8.63], [4.01, 5.1, 2.58], [6.51, 3.2, 4.72], [9.35, 0.89, 8.98], [5.99, 6.28, 5.91], [6.5, 6.33, 0.45], [0.2, 5.73, 6.82], [8.69, 1.21, 4.4], [6.41, 7.5, 2.13], [4.37, 4.58, 8.61], [3.61, 4.21, 5.76], [3.65, 1.59, 8.65]], "Ni": [[2.96, 3.69, 3.93], [0.88, 7.24, 5.66], [4.42, 3.15, 0.48], [8.14, 5.33, 0.97], [8.62, 4.17, 6.39], [4.25, 7.29, 2.67], [9.57, 9.55, 6.93], [7.49, 1.13, 8.13], [2.27, 8.36, 7.39], [5.86, 6.66, 8.0], [7.54, 0.94, 0.95], [9.4, 5.51, 4.34], [7.66, 9.24, 5.43], [8.45, 3.25, 4.05], [0.76, 2.03, 3.32], [7.71, 8.32, 7.85], [2.82, 7.69, 0.23], [5.31, 8.01, 0.4], [7.82, 7.93, 0.68], [4.47, 5.74, 0.63], [4.8, 2.47, 5.32], [0.68, 2.17, 5.75], [3.19, 3.32, 7.6], [8.29, 6.84, 2.75], [2.81, 8.34, 4.8], [8.35, 5.9, 8.32], [2.18, 6.02, 3.58], [0.32, 4.2, 2.24], [6.94, 5.02, 4.71], [0.59, 9.35, 4.36], [5.43, 9.19, 7.7], [0.47, 2.61, 0.4], [0.85, 6.37, 1.4], [4.47, 5.58, 4.58], [6.41, 7.46, 4.24], [4.16, 1.47, 2.58], [5.28, 3.52, 3.08], [3.56, 0.88, 6.75], [8.06, 6.8, 6.06], [0.33, 0.49, 1.53], [6.71, 1.56, 3.62], [2.4, 2.78, 1.83], [5.43, 2.35, 7.87], [6.29, 4.55, 9.04], [1.54, 1.44, 8.02], [1.14, 6.3, 8.49], [5.73, 9.27, 2.52], [6.13, 5.59, 2.38], [2.73, 1.17, 4.49], [5.11, 0.83, 0.3], [0.43, 8.55, 9.23], [1.67, 4.72, 5.81], [8.12, 9.2, 3.02], [2.35, 4.68, 0.21], [3.25, 5.87, 7.59], [2.56, 0.67, 0.56], [8.19, 3.34, 8.78], [4.42, 7.47, 6.22], [0.85, 3.9, 7.93], [7.51, 3.2, 1.74], [7.61, 2.01, 5.97], [5.25, 4.54, 6.75], [2.0, 8.39, 2.42], [5.16, 9.47, 4.98]]}}, "density": {"method": "The volume that VASP's r²SCAN gave after the learned potential's quench.", "known_error": "Against 31 measured amorphous metals it was 3% high on average, and its root-mean-square error in a change was 9%.", "g_per_cm3": 7.85}, "resistivity": {"method": "Calculated by the Kubo–Greenwood formula, in r²SCAN without spin, by our plane-wave PAW DFT code, at 500 eV on a shifted 3×3×3 mesh. The formula's delta function is broadened to a half-width of 0.1 eV at 1/e of its height. The conductivity is averaged over the axes. The structure is VASP's relaxed one, with no thermal motion, so the temperature enters only by the Fermi function. Spin–orbit coupling, localisation beyond the cell, and a real sample's impurities, voids and surfaces are left out.", "known_error": "It narrowly missed our bar on 93 measured amorphous metals with under 40% of Mn, Fe and Co. It was about 10% low on average, and the root-mean-square error of the logarithm was 26% (32% among films), against 53% for one constant. By a split made afterwards, the 71 that are based on transition metals give 21% against 28%, with 83% of clearly different pairs in the right order, where our bar is 85%. All ten that measure over 300 µΩ cm came out at 0.4 to 0.7 of that. Only one of the 93 held nitrogen, and none was a boride or phosphide of an early transition metal.", "cautions": ["Some of these results are doubtful; see the notes after them."], "at_300_k_microohm_cm": 149.0, "at_other_broadenings_microohm_cm": {"0.05 eV": 147.0, "0.2 eV": 138.0, "0.4 eV": 141.0}, "notes_on_the_results": {"cautions": ["In this cell, the program found no broadening at which the conductivity is level at 300 K.", "Among the checked alloys that were calculated at 100 to 200 µΩ cm, one constant did as well as this method (22%), so a small difference from another such alloy may not be real."]}}, "density_of_states": {"method": "Our sums over the same levels, in r²SCAN without spin, by our plane-wave PAW DFT code, each broadened by exp(−x²/s²) with s = 0.15 eV, and counting both spins.", "known_error": "It wasn't checked against measurements. A measured Sommerfeld coefficient is larger than the bare one, by the electrons' coupling to vibrations and spins.", "at_the_fermi_level_per_ev_and_atom": 0.45}, "run_times": ["r²SCAN ground state and Kubo–Greenwood sums in our DFT code (100 atoms): 120 s on 16 vCPUs (AMD EPYC)."]}